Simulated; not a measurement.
{"formula": "CePt2", "space_group": "Fd-3m", "property": "a calculation that gave no result", "of": "the formation energy and the cohesive energy", "method": {"name": "the RPA on formation and cohesion, starting from the crystal as relaxed in r²SCAN", "program": "VASP 6.6.1", "in_general": "Exact exchange plus correlation in the random-phase approximation (RPA), on r²SCAN's orbitals, for the relaxed crystal, its elements and most free atoms, without vibrations. It takes metals and magnets. In our tests it missed 41 measured formation enthalpies by 0.05 eV per atom on average, and r²SCAN by 0.07. Twelve light insulators' cohesive energies were 0.1 to 0.4 eV per atom below the measurements in Goldzak et al. (2022). VASP gives the exchange and correlation energies. In a second check, our DFT code repeats them for the crystal and most elements, but no free atom. Our own scripts combine and extrapolate runs with several cutoffs, k-meshes, boxes and frozen cores."}, "notes": ["Its times may leave out other runs that it had begun."], "structure": {"origin_choice": 2, "cell": {"a": 7.761}, "sites": [["Ce", "8a", 0.125, 0.125, 0.125], ["Pt", "16d", 0.5, 0.5, 0.5]], "relaxed_in": "r²SCAN", "starting_structure": "a calculated one from the Materials Project"}, "notes_on_the_results": {"notes": ["Started afresh, as the RPA's runs are, r²SCAN didn't reach the state that it was relaxed in. It changed one Ce atom's moment from 1.0 to −0.8 μB and the cell's net moment from 2.0 to −1.9 μB."]}, "run_times": {"this_calculation": ["Choice of k-meshes: 1 s on 4 vCPUs (Intel Xeon).", "VASP, r²SCAN ground state, 2 runs (6 atoms, spin-polarised): 5.1 min (3×3×3 k-mesh) and 21 min (12×12×12 k-mesh) on 16 vCPUs (AMD EPYC).", "Together these used 6.9 vCPU-hours."]}}